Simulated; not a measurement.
{"formula": "C3H10Mn2N2Se2", "space_group": "Cmc2_1", "property": "relaxed structure and formation energy", "method": {"name": "r²SCAN+rVV10", "program": "dft", "known_error": "On molecular and organic crystals with hydrogen in our tests, none with a Hubbard U, it put 14 formation energies 0.1 eV per atom below their measured enthalpies, and made volumes 5% too small, on average. Its competing phases and elements may have used any of our builds. Put on one zero, their energies agreed within 0.13 meV per atom in nine of ten, but about one magnetic run in fifty ended in another state."}, "notes": ["The hull is built from a list of measured and predicted phases of these elements, in the same method. Most of those were relaxed by a learned potential and then loosely by DFT, which in a few left the potential's cell as it was.", "In our tests the cohesive energies of 22 transition metals missed by 0.4 eV per atom on average, and a compound carries its elements' errors in proportion.", "The formation energy leaves out zero-point energy, which matters with so much hydrogen, and in our tests those of compounds rich in N–H bonds lay 0.06 to 0.19 eV per atom below their measured enthalpies.", "An organic compound can lie far above the hull and still keep, since its bonds change only over high barriers.", "The groups are judged by their atoms' distances, and leave out bonds to metals.", "A label such as H1 counts that element's sites, in the structure's order.", "Without a U, the gap in r²SCAN+rVV10 of a compound with moments on an open d shell can be several times too narrow.", "r²SCAN+rVV10 can choose the wrong magnetic order, or give one to a crystal that really has none."], "caution": "Some of these results are doubtful; see the notes after them.", "values": {"formation_energy_eV_per_atom": -0.367, "energy_above_hull_meV_per_atom": 57, "cohesive_energy_eV_per_atom": 3.97, "band_gap_eV": 2.69, "gap_is_direct": true, "least_direct_gap_eV": 2.69, "density_g_per_cm3": 2.6, "volume_Å3_per_atom": 11.49, "magnetic_order": "antiferromagnetic", "kind_of_order_is_decided_in_this_method": true, "net_moment_μB_per_formula_unit": 0.0, "covalent_groups_of_non_metals_per_formula_unit": {"C3H10N2": 1}, "dimensions_of_bonding": 3, "is_polar": true, "nearest_neighbours_Å": {"N–H": 1.02, "H–C": 1.09, "N–Mn": 2.17, "Mn–Se": 2.48}, "neighbours": {"N": "2 H at 1.02 Å (106° apart), 1 C at 1.47 Å and 1 Mn at 2.17 Å (C–N–Mn 114°)", "H1, H2, H3 and H4": "1 C at 1.09 to 1.10 Å", "H5 and H6": "1 N at 1.02 Å, facing 1 Se at 2.52 Å (N–H···Se 157 to 159°)", "Mn": "1 N at 2.17 Å and 3 Se (1 at 2.48 and 2 at 2.53 Å) [MnNSe₃ tetrahedron, angles 97 to 117°]", "C1": "2 H at 1.10 Å (107° apart) and 2 C at 1.52 Å (C–C–C 109°)", "C2": "2 H at 1.09 and 1.10 Å (106° apart), 1 N at 1.47 Å and 1 C at 1.52 Å (N–C–C 115°)", "Se": "3 Mn (1 at 2.48 and 2 at 2.53 Å)"}, "shortest_distances_of_other_pairs_Å": {"Mn–Mn": 3.67}, "lowest_mixture_of_other_formulas": [{"formula": "Mn(NH3)Se", "space_group": "P2_1/m", "share_of_atoms": 0.632, "formation_energy_eV_per_atom": -0.564, "structure_is_from": "our own calculations"}, {"formula": "CH4", "space_group": "I-43m", "share_of_atoms": 0.263, "formation_energy_eV_per_atom": -0.258, "structure_is_from": "the Materials Project"}, {"formula": "C", "share_of_atoms": 0.105}], "energy_above_that_mixture_meV_per_atom": 57}, "structure": {"cell": {"a": 20.244, "b": 6.594, "c": 6.54}, "sites": [["N", "8b", 0.1247, 0.1946, 0], ["H", "4a", 0, 0.0116, 0.0043], ["H", "4a", 0, 0.2136, 0.182], ["H", "8b", 0.0608, 0.4311, 0.93], ["H", "8b", 0.0611, 0.231, 0.7531], ["H", "8b", 0.1293, 0.0405, -0.0137], ["H", "8b", 0.1278, 0.2256, 0.1532], ["Mn", "8b", 0.2101, 0.3426, 0.8643], ["C", "4a", 0, 0.1775, 0.0181], ["C", "8b", 0.0614, 0.2655, 0.9168], ["Se", "8b", 0.184, 0.3026, 0.4881]], "relaxed_in": "r²SCAN+rVV10", "before_relaxation": {"source": "a measured one from the Crystallography Open Database", "space_group": "Cmc2_1", "cell": {"a": 20.383, "b": 6.719, "c": 6.565}, "sites": [["N", "8b", 0.1233, 0.1994, 0], ["H", "4a", 0, 0.0342, 0.0285], ["H", "4a", 0, 0.1977, 0.1979], ["H", "8b", 0.0592, 0.41, 0.9375], ["H", "8b", 0.0603, 0.2396, 0.7685], ["H", "8b", 0.1188, 0.0481, 0.0022], ["H", "8b", 0.1263, 0.2092, 0.1526], ["Mn", "8b", 0.2083, 0.3498, 0.8659], ["C", "4a", 0, 0.1827, 0.0193], ["C", "8b", 0.0607, 0.2682, 0.9202], ["Se", "8b", 0.1849, 0.2976, 0.4886]]}}, "measured": ["Measured at an unlisted temperature: a = 20.383 Å, b = 6.719 Å and c = 6.565 Å (Huang et al., Chemistry of Materials, 2001; COD 4000084). The relaxed volume is 2.9% smaller. In the measured cell, the relaxed fractional coordinates put every atom but H within 0.07 Å of its measured place, and every H within 0.24 Å. A measured place of H is often rough, above all where it was found with X-rays, which hardly see H and put it too near the atom that it is bonded to."], "notes_on_the_results": {"notes": ["DFT reaches this structure both by itself and after a learned potential has taken the relaxation's first steps. No distortion of lower symmetry was looked for, except any that an order of spins or orbitals brings, so the crystal may be unstable against one.", "Through its 1 N and 3 Se, Mn shares corners with 6 Mn (Mn–Se–Mn 94 to 100°). That count leaves out C.", "The formation energy is relative to N₂ molecules, H₂ molecules, antiferromagnetic δ-Mn (lower in r²SCAN+rVV10 than its usual form), graphite and trigonal Se.", "No other structure of this formula was found to lie lower.", "A non-collinear magnetic order, of which none was calculated, is likely to be lower.", "The band gap is direct, at the zone-boundary point k = (1, 0, 0). Here k is in the reciprocal axes of the conventional cell."]}, "run_times": {"relaxation_and_ground_state": ["The learned potential PET-OMat, first guess at the structure, which DFT may not use (38 atoms): 12 s on 4 vCPUs (Intel Xeon).", "r²SCAN+rVV10 single point, 25 runs (spin-polarised): from 12 s (38 atoms, 24 k-points, light settings) to 42 s (38 atoms, 120 k-points) on 16 vCPUs (AMD EPYC), summing to 8.1 min.", "r²SCAN+rVV10 relaxation, 4 runs (38 atoms, spin-polarised): from 21 s (15 k-points, 6 steps) to 39 s (24 k-points, 8 steps) on 16 vCPUs (AMD EPYC), summing to 2.0 min.", "r²SCAN+rVV10 single point with band energies, 2 runs (38 atoms, 120 k-points, spin-polarised): 46 s (bands at 10 k-points) and 72 s (bands at 55 k-points) on 16 vCPUs (AMD EPYC).", "Together these used 3.2 vCPU-hours."]}}